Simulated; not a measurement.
{"formula": "BaAg2GeSe4", "space_group": "I222", "property": "lattice thermal conductivity", "of": {"temperature_K": 600}, "method": {"name": "the phonons' Boltzmann equation with three-phonon, four-phonon and isotope scattering, and wave-like tunnelling between branches, on forces from r²SCAN+rVV10", "program": "The DFT code, phono3py 4.13 and FourPhonon 1.3, with our own scripts for the force constants", "known_error": "In our tests near 300 K, some in PBEsol, crystals that were too anharmonic for this method or had imaginary modes came out at 0.3 to 4 times the measured value."}, "notes": ["Wavevectors q are in the reciprocal axes of the conventional cell.", "The remaining notes are on the crystal's structure and ground state.", "r²SCAN+rVV10 puts Cu's and Ag's filled d levels too high, so such a compound's gap is typically 0.6 to 1.1 eV too narrow, and can close."], "caution": "Some of these results are doubtful; see the notes after them.", "structure": {"cell": {"a": 7.05, "b": 7.276, "c": 8.221}, "sites": [["Ag", "4i", 0, 0, 0.3148], ["Ba", "2b", 0.5, 0, 0], ["Ge", "2d", 0, 0.5, 0], ["Se", "8k", 0.1927, 0.3081, 0.8377]], "relaxed_in": "r²SCAN+rVV10", "starting_structure": "a measured one from the Crystallography Open Database"}, "values": {"conductivity_W_per_m_K": null}, "ground_state": {"method": "r²SCAN+rVV10", "program": "dft", "energy_above_hull_meV_per_atom": 0, "magnetic_order": "none"}, "notes_on_the_results": {"notes": ["The conductivity isn't settled, since in displacements as large as thermal motion's at 600 K the cubic forces are 30.5% of the harmonic ones, and we trust force constants of the lattice at rest only up to 30%. The fitted force constants give no imaginary phonon.", "Its phonons' widths are on average 22.0% of their frequencies, counting none as over 100%, where we trust this perturbation theory only up to 8%. Without four-phonon scattering, whose calculated rates are unsure once they are so high, the mean width would be 7.7%. The solution itself came to 0.36 W/(m K), as a mean over directions. That and the figures below may be far off, and count as no values. In our tests, crystals that were too anharmonic mostly came out at 0.4 to 0.9 times their measured conductivities, but CuI at 4 times. The force constants were fitted to the forces in 178 randomly displaced supercells, with Born charges found by perturbation theory with r²SCAN.", "By direction, the solution came to 0.49 W/(m K) along a, 0.30 along b and 0.30 along c.", "The heat capacity is 1.56 MJ/(m³ K). In displacements as large as classical thermal motion's, the cubic forces are 30% of the harmonic ones. The strongest bonds set that figure, which says little of a loosely held atom. Over all the modes, most of which carry little heat, the phonons' widths are on average 22.0% of their frequencies, and would be 7.7% without four-phonon scattering. Four-phonon collisions make 37% of the scattering of those that carry the heat.", "Half of the heat is carried by phonons below 24 cm⁻¹, and nine tenths below 106, in a spectrum that reaches 289 and whose widest gap runs from 212 to 271. Half is carried by free paths of over 5.0 nm, in modes that hold 0.53% of the heat capacity. Half is carried by phonons that are faster than 1.5 km/s, and half by those that live longer than 3.1 ps. These medians follow whichever modes still carry the heat, so more scattering can raise them.", "By frequency, in steps of 20 cm⁻¹ from zero, the shares of the heat are 39, 31, 6, 6, 5, 7 and 3%, with 3% above 140. By branch, counted from the lowest at each wavevector, the first 6 carry 23, 30, 18, 2, 2 and 1%, and the other 18 together 24%.", "These are the 8 modes with the largest shares of the heat on this mesh of 1,458 wavevectors, each with its number of equivalent wavevectors, its frequency, speed and lifetime, and their joint share: branch 3 at q = (1/9, 0, 1/9), ×4, 24 cm⁻¹, 3.5 km/s, 5.9 ps, 3.8%; branch 3 at q = (1/9, 0, 0), ×2, 21 cm⁻¹, 3.9 km/s, 6.4 ps, 3.1%; branch 2 at q = (0, 0, 1/9), ×2, 8 cm⁻¹, 1.6 km/s, 46 ps, 3.0%; branch 2 at q = (1/9, 1/9, 1/9), ×8, 15 cm⁻¹, 1.6 km/s, 12 ps, 2.9%; branch 3 at q = (0, 0, 1/9), ×2, 13 cm⁻¹, 2.7 km/s, 12 ps, 2.3%; branch 1 at q = (0, 0, 1/9), ×2, 6 cm⁻¹, 1.5 km/s, 38 ps, 2.1%; branch 2 at q = (1/9, 1/9, 0), ×4, 12 cm⁻¹, 1.6 km/s, 16 ps, 2.1%; branch 2 at q = (1/9, 0, 1/9), ×4, 13 cm⁻¹, 1.8 km/s, 11 ps, 1.9%. The modes nearest Γ also stand for the longer waves that the mesh misses, so their shares, and those of the lowest frequencies, depend on the mesh. The four-phonon rates are sampled at random, so the lifetime and share of a mode that is scattered mostly that way can be far off.", "It would be 42% higher without four-phonon scattering, the same with one isotope of each element, and the same by relaxation times. Tunnelling between modes gives 54% of it, or 0.20 W/(m K), which is left out of the shares of the heat above. Our own correction for the longest sound waves, which phono3py's mesh samples poorly, gives 7% of the conductivity. In grains of 100 nm, whose walls scatter every phonon, it is 0.34 W/(m K), or 94% as much. Of the heat in those grains, tunnelling aside, half is carried below 24 cm⁻¹ and nine tenths below 108, and the lowest three branches carry 67%. With the bulk crystal's tunnelling, the conductivity within such a grain is 0.47 W/(m K) along a, 0.29 along b and 0.28 along c. Tunnelling isn't calculated again for the mean values without four-phonon scattering, with one isotope of each element and in grains, but is held at 0.20 W/(m K).", "By the fitted force constants, the lowest optical mode at Γ is 34 cm⁻¹, with 40% of its kinetic energy on Ba, 34% on Se and 25% on Ag; and the lowest mode of the waves that double the cell, at q = (1/2, 1/2, 0), is 29 cm⁻¹, with 58% of its kinetic energy on Ag and 36% on Se. Under 40 cm⁻¹ the fit can be off by tens of cm⁻¹, and can hide a weak instability.", "At 600 K its phonons are strongly damped. Heat then also shifts their frequencies, which is left out, and can change the value by a third or more.", "A separate calculation of its harmonic spectrum, by frozen waves, found no imaginary mode at its own wavevectors."]}, "run_times": {"this_property": ["Drawing of randomly displaced supercells: 1 s on 4 vCPUs (AMD EPYC).", "r²SCAN+rVV10 single point, 182 runs: from 13 s (32 atoms, 18 k-points) to 64 s (40 atoms, 72 k-points) on 16 vCPUs (AMD EPYC), summing to 79 min.", "r²SCAN DFPT permittivity and Born charges with their ground state (8 atoms, 192 k-points, further k-points of its own for the field's response): 75 s on 16 vCPUs (AMD EPYC).", "phono3py and FourPhonon, phonon Boltzmann transport with three-phonon scattering and randomly sampled four-phonon processes, after a fit of force constants to given forces (8 atoms, 1,458 three-phonon q-points): 4.9 min on 16 vCPUs (Intel Xeon).", "Together these used 23 vCPU-hours."]}}